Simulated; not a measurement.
{"formula": "Li2Sn(OH)6·2H2O", "space_group": "P2_1/c", "property": "infrared spectrum", "method": {"name": "r²SCAN+rVV10, from the harmonic vibrations at Γ and the Born charges, with the response to a field in r²SCAN", "program": "dft", "known_error": "In our tests of r²SCAN on 200 measured infrared and Raman lines of 41 crystals, half of the frequencies were within 1.6% and nine in ten within 7%, soft ones worst, but no intensity was compared with a measurement."}, "notes": ["By symmetry, the optical modes are 30Ag + 30Bg, seen in Raman spectra alone; and 32Au + 31Bu, seen in infrared spectra alone.", "Only a few kinds of bond are examined in naming a mode's motion, so it may also stretch others.", "The lines are at their harmonic, transverse frequencies. Stability away from Γ wasn't calculated. Intensities are areas, averaged over directions and for a mole of the formula as it's written. A relative one has the largest as 100, and is null where symmetry forbids the line. Brackets give the direction of the field that is absorbed. Only the main shares of the kinetic energy are given.", "Harmonic stretches of bonds to H lie several per cent above the real ones.", "The values leave out spin–orbit coupling.", "The remaining notes are on the crystal's structure and ground state.", "The gap in r²SCAN+rVV10 is typically 20 to 30% too narrow, by our tests."], "structure": {"cell": {"a": 6.043, "b": 10.284, "c": 5.957, "beta": 117.98}, "sites": [["Li", "4e", 0.3274, 0.0665, 0.655], ["Sn", "2a", 0, 0, 0], ["O", "4e", 0.0896, 0.1165, 0.7721], ["O", "4e", 0.2111, 0.1202, 0.3074], ["O", "4e", 0.3261, 0.6057, 0.6051], ["O", "4e", 0.3497, 0.6281, 0.1792], ["H", "4e", 0.0646, 0.6227, 0.8894], ["H", "4e", 0.1507, 0.2103, 0.2885], ["H", "4e", 0.3014, 0.6972, 0.6328], ["H", "4e", 0.3594, 0.6242, 0.3515], ["H", "4e", 0.477, 0.1314, 0.3036]], "relaxed_in": "r²SCAN+rVV10", "starting_structure": "a measured one from the Crystallography Open Database"}, "values": {"infrared_active_lines": 63, "strongest_line_cm-1": 2959, "its_intensity_km_per_mol": 5945, "total_intensity_km_per_mol": 22422, "highest_polar_longitudinal_frequency_cm-1": 3545, "lines": [{"frequency_cm-1": 38, "symmetry": "Au (∥ b)", "relative_intensity": 0, "raman_active": false, "kinetic_energy": "Sn 48%, O 44%"}, {"frequency_cm-1": 51, "symmetry": "Au (∥ b)", "relative_intensity": 0, "raman_active": false, "kinetic_energy": "Sn 49%, O 43%"}, {"frequency_cm-1": 112, "symmetry": "Bu (⊥ b)", "relative_intensity": 0, "raman_active": false, "kinetic_energy": "Sn 74%, O 24%"}, {"frequency_cm-1": 124, "symmetry": "Ag", "relative_intensity": null, "raman_active": true, "kinetic_energy": "O 88%", "motion": "shifts OH groups"}, {"frequency_cm-1": 136, "symmetry": "Ag", "relative_intensity": null, "raman_active": true, "kinetic_energy": "O 83%"}, {"frequency_cm-1": 142, "symmetry": "Bg", "relative_intensity": null, "raman_active": true, "kinetic_energy": "O 86%", "motion": "shifts OH groups"}, {"frequency_cm-1": 156, "symmetry": "Au (∥ b)", "relative_intensity": 0, "raman_active": false, "kinetic_energy": "O 53%, Sn 31%"}, {"frequency_cm-1": 167, "symmetry": "Bg", "relative_intensity": null, "raman_active": true, "kinetic_energy": "O 88%", "motion": "shifts OH groups"}, {"frequency_cm-1": 178, "symmetry": "Bu (⊥ b)", "relative_intensity": 0, "raman_active": false, "kinetic_energy": "O 62%, Sn 25%"}, {"frequency_cm-1": 179, "symmetry": "Ag", "relative_intensity": null, "raman_active": true, "kinetic_energy": "O 85%"}, {"frequency_cm-1": 193, "symmetry": "Bg", "relative_intensity": null, "raman_active": true, "kinetic_energy": "O 85%"}, {"frequency_cm-1": 196, "symmetry": "Au (∥ b)", "relative_intensity": 0, "raman_active": false, "kinetic_energy": "O 70%, Sn 23%"}, {"frequency_cm-1": 197, "symmetry": "Ag", "relative_intensity": null, "raman_active": true, "kinetic_energy": "O 94%", "motion": "shifts OH groups"}, {"frequency_cm-1": 200, "symmetry": "Bu (⊥ b)", "relative_intensity": 0, "raman_active": false, "kinetic_energy": "O 80%"}, {"frequency_cm-1": 215, "symmetry": "Bu (⊥ b)", "relative_intensity": 0, "raman_active": false, "kinetic_energy": "O 84%", "motion": "shifts OH groups"}, {"frequency_cm-1": 219, "symmetry": "Bg", "relative_intensity": null, "raman_active": true, "kinetic_energy": "O 90%", "motion": "shifts OH groups"}, {"frequency_cm-1": 220, "symmetry": "Ag", "relative_intensity": null, "raman_active": true, "kinetic_energy": "O 83%", "motion": "shifts OH groups"}, {"frequency_cm-1": 225, "symmetry": "Au (∥ b)", "relative_intensity": 1, "raman_active": false, "kinetic_energy": "O 84%", "motion": "shifts OH groups"}, {"frequency_cm-1": 231, "symmetry": "Au (∥ b)", "relative_intensity": 0, "raman_active": false, "kinetic_energy": "O 65%, Sn 27%"}, {"frequency_cm-1": 234, "symmetry": "Bu (⊥ b)", "relative_intensity": 0, "raman_active": false, "kinetic_energy": "O 57%, Sn 36%"}, {"frequency_cm-1": 243, "symmetry": "Bg", "relative_intensity": null, "raman_active": true, "kinetic_energy": "O 83%"}, {"frequency_cm-1": 252, "symmetry": "Au (∥ b)", "relative_intensity": 0, "raman_active": false, "kinetic_energy": "O 81%", "motion": "shifts OH groups"}, {"frequency_cm-1": 257, "symmetry": "Bu (⊥ b)", "relative_intensity": 0, "raman_active": false, "kinetic_energy": "O 78%", "motion": "shifts OH groups"}, {"frequency_cm-1": 261, "symmetry": "Bg", "relative_intensity": null, "raman_active": true, "kinetic_energy": "O 83%"}, {"frequency_cm-1": 266, "symmetry": "Ag", "relative_intensity": null, "raman_active": true, "kinetic_energy": "O 89%", "motion": "shifts OH groups"}, {"frequency_cm-1": 276, "symmetry": "Bu (⊥ b)", "relative_intensity": 0, "raman_active": false, "kinetic_energy": "O 87%", "motion": "shifts OH groups"}, {"frequency_cm-1": 277, "symmetry": "Au (∥ b)", "relative_intensity": 0, "raman_active": false, "kinetic_energy": "O 81%", "motion": "shifts OH groups"}, {"frequency_cm-1": 301, "symmetry": "Bg", "relative_intensity": null, "raman_active": true, "kinetic_energy": "O 84%", "motion": "shifts OH groups"}, {"frequency_cm-1": 302, "symmetry": "Bu (⊥ b)", "relative_intensity": 2, "raman_active": false, "kinetic_energy": "O 76%"}, {"frequency_cm-1": 321, "symmetry": "Au (∥ b)", "relative_intensity": 0, "raman_active": false, "kinetic_energy": "O 86%"}, {"frequency_cm-1": 330, "symmetry": "Au (∥ b)", "relative_intensity": 0, "raman_active": false, "kinetic_energy": "O 80%"}, {"frequency_cm-1": 331, "symmetry": "Ag", "relative_intensity": null, "raman_active": true, "kinetic_energy": "O 90%", "motion": "shifts OH groups"}, {"frequency_cm-1": 335, "symmetry": "Bu (⊥ b)", "relative_intensity": 8, "raman_active": false, "kinetic_energy": "O 85%", "motion": "shifts OH groups"}, {"frequency_cm-1": 338, "symmetry": "Bg", "relative_intensity": null, "raman_active": true, "kinetic_energy": "O 84%", "motion": "shifts OH groups"}, {"frequency_cm-1": 342, "symmetry": "Ag", "relative_intensity": null, "raman_active": true, "kinetic_energy": "O 77%, Li 17%", "motion": "shifts OH groups"}, {"frequency_cm-1": 358, "symmetry": "Bg", "relative_intensity": null, "raman_active": true, "kinetic_energy": "O 76%, Li 19%", "motion": "shifts OH groups"}, {"frequency_cm-1": 363, "symmetry": "Ag", "relative_intensity": null, "raman_active": true, "kinetic_energy": "O 68%, Li 27%"}, {"frequency_cm-1": 368, "symmetry": "Bu (⊥ b)", "relative_intensity": 2, "raman_active": false, "kinetic_energy": "O 87%"}, {"frequency_cm-1": 381, "symmetry": "Au (∥ b)", "relative_intensity": 1, "raman_active": false, "kinetic_energy": "O 81%", "motion": "shifts OH groups"}, {"frequency_cm-1": 421, "symmetry": "Ag", "relative_intensity": null, "raman_active": true, "kinetic_energy": "O 86%", "motion": "shifts OH groups"}, {"frequency_cm-1": 425, "symmetry": "Bg", "relative_intensity": null, "raman_active": true, "kinetic_energy": "O 57%, Li 37%"}, {"frequency_cm-1": 425, "symmetry": "Ag", "relative_intensity": null, "raman_active": true, "kinetic_energy": "O 56%, Li 38%", "motion": "shifts OH groups"}, {"frequency_cm-1": 435, "symmetry": "Au (∥ b)", "relative_intensity": 7, "raman_active": false, "kinetic_energy": "Li 68%, O 26%"}, {"frequency_cm-1": 441, "symmetry": "Bg", "relative_intensity": null, "raman_active": true, "kinetic_energy": "O 62%, Li 31%", "motion": "shifts OH groups"}, {"frequency_cm-1": 449, "symmetry": "Bu (⊥ b)", "relative_intensity": 0, "raman_active": false, "kinetic_energy": "Li 50%, O 40%"}, {"frequency_cm-1": 456, "symmetry": "Bg", "relative_intensity": null, "raman_active": true, "kinetic_energy": "O 85%", "motion": "shifts OH groups"}, {"frequency_cm-1": 458, "symmetry": "Ag", "relative_intensity": null, "raman_active": true, "kinetic_energy": "O 72%, Li 22%", "motion": "shifts OH groups"}, {"frequency_cm-1": 471, "symmetry": "Bu (⊥ b)", "relative_intensity": 4, "raman_active": false, "kinetic_energy": "Li 68%, O 26%"}, {"frequency_cm-1": 475, "symmetry": "Au (∥ b)", "relative_intensity": 0, "raman_active": false, "kinetic_energy": "Li 67%, O 29%"}, {"frequency_cm-1": 482, "symmetry": "Au (∥ b)", "relative_intensity": 2, "raman_active": false, "kinetic_energy": "Li 48%, O 41%"}, {"frequency_cm-1": 490, "symmetry": "Bg", "relative_intensity": null, "raman_active": true, "kinetic_energy": "Li 62%, O 35%"}, {"frequency_cm-1": 493, "symmetry": "Ag", "relative_intensity": null, "raman_active": true, "kinetic_energy": "Li 61%, O 37%"}, {"frequency_cm-1": 494, "symmetry": "Bu (⊥ b)", "relative_intensity": 1, "raman_active": false, "kinetic_energy": "O 55%, Li 37%"}, {"frequency_cm-1": 496, "symmetry": "Bg", "relative_intensity": null, "raman_active": true, "kinetic_energy": "Li 63%, O 32%"}, {"frequency_cm-1": 500, "symmetry": "Ag", "relative_intensity": null, "raman_active": true, "kinetic_energy": "Li 69%, O 27%"}, {"frequency_cm-1": 504, "symmetry": "Bu (⊥ b)", "relative_intensity": 7, "raman_active": false, "kinetic_energy": "O 63%, Li 26%", "motion": "shifts OH groups"}, {"frequency_cm-1": 509, "symmetry": "Au (∥ b)", "relative_intensity": 0, "raman_active": false, "kinetic_energy": "O 69%, Li 17%", "motion": "shifts OH groups"}, {"frequency_cm-1": 519, "symmetry": "Bu (⊥ b)", "relative_intensity": 6, "raman_active": false, "kinetic_energy": "O 71%, Li 18%", "motion": "shifts OH groups"}, {"frequency_cm-1": 522, "symmetry": "Au (∥ b)", "relative_intensity": 1, "raman_active": false, "kinetic_energy": "O 80%", "motion": "shifts OH groups"}, {"frequency_cm-1": 525, "symmetry": "Au (∥ b)", "relative_intensity": 0, "raman_active": false, "kinetic_energy": "O 69%, Li 20%", "motion": "shifts OH groups"}, {"frequency_cm-1": 546, "symmetry": "Bg", "relative_intensity": null, "raman_active": true, "kinetic_energy": "O 90%", "motion": "shifts OH groups"}, {"frequency_cm-1": 549, "symmetry": "Ag", "relative_intensity": null, "raman_active": true, "kinetic_energy": "O 93%", "motion": "shifts OH groups"}, {"frequency_cm-1": 570, "symmetry": "Bu (⊥ b)", "relative_intensity": 0, "raman_active": false, "kinetic_energy": "O 55%, Li 24%, Sn 15%", "motion": "shifts OH groups"}, {"frequency_cm-1": 668, "symmetry": "Au (∥ b)", "relative_intensity": 0, "raman_active": false, "kinetic_energy": "H 97%", "motion": "turns OH groups"}, {"frequency_cm-1": 684, "symmetry": "Bg", "relative_intensity": null, "raman_active": true, "kinetic_energy": "H 92%", "motion": "turns OH groups"}, {"frequency_cm-1": 723, "symmetry": "Au (∥ b)", "relative_intensity": 3, "raman_active": false, "kinetic_energy": "H 96%", "motion": "turns OH groups"}, {"frequency_cm-1": 734, "symmetry": "Bu (⊥ b)", "relative_intensity": 0, "raman_active": false, "kinetic_energy": "H 96%", "motion": "turns OH groups"}, {"frequency_cm-1": 755, "symmetry": "Bg", "relative_intensity": null, "raman_active": true, "kinetic_energy": "H 93%", "motion": "turns OH groups"}, {"frequency_cm-1": 757, "symmetry": "Ag", "relative_intensity": null, "raman_active": true, "kinetic_energy": "H 95%", "motion": "turns OH groups"}, {"frequency_cm-1": 758, "symmetry": "Bu (⊥ b)", "relative_intensity": 2, "raman_active": false, "kinetic_energy": "H 95%", "motion": "turns OH groups"}, {"frequency_cm-1": 760, "symmetry": "Ag", "relative_intensity": null, "raman_active": true, "kinetic_energy": "H 94%", "motion": "turns OH groups"}, {"frequency_cm-1": 783, "symmetry": "Bu (⊥ b)", "relative_intensity": 5, "raman_active": false, "kinetic_energy": "H 96%", "motion": "turns OH groups"}, {"frequency_cm-1": 793, "symmetry": "Ag", "relative_intensity": null, "raman_active": true, "kinetic_energy": "H 96%", "motion": "turns OH groups"}, {"frequency_cm-1": 809, "symmetry": "Au (∥ b)", "relative_intensity": 0, "raman_active": false, "kinetic_energy": "H 94%", "motion": "turns OH groups"}, {"frequency_cm-1": 810, "symmetry": "Bg", "relative_intensity": null, "raman_active": true, "kinetic_energy": "H 93%", "motion": "turns OH groups"}, {"frequency_cm-1": 835, "symmetry": "Bu (⊥ b)", "relative_intensity": 6, "raman_active": false, "kinetic_energy": "H 94%", "motion": "turns H₂O groups"}, {"frequency_cm-1": 854, "symmetry": "Au (∥ b)", "relative_intensity": 2, "raman_active": false, "kinetic_energy": "H 95%"}, {"frequency_cm-1": 862, "symmetry": "Ag", "relative_intensity": null, "raman_active": true, "kinetic_energy": "H 91%", "motion": "turns OH groups"}, {"frequency_cm-1": 882, "symmetry": "Bg", "relative_intensity": null, "raman_active": true, "kinetic_energy": "H 92%", "motion": "turns OH groups"}, {"frequency_cm-1": 941, "symmetry": "Ag", "relative_intensity": null, "raman_active": true, "kinetic_energy": "H 93%", "motion": "turns OH groups"}, {"frequency_cm-1": 961, "symmetry": "Bu (⊥ b)", "relative_intensity": 6, "raman_active": false, "kinetic_energy": "H 94%", "motion": "turns OH groups"}, {"frequency_cm-1": 972, "symmetry": "Au (∥ b)", "relative_intensity": 2, "raman_active": false, "kinetic_energy": "H 95%", "motion": "turns OH groups"}, {"frequency_cm-1": 979, "symmetry": "Bg", "relative_intensity": null, "raman_active": true, "kinetic_energy": "H 95%", "motion": "turns OH groups"}, {"frequency_cm-1": 1006, "symmetry": "Ag", "relative_intensity": null, "raman_active": true, "kinetic_energy": "H 95%", "motion": "turns OH groups"}, {"frequency_cm-1": 1018, "symmetry": "Bu (⊥ b)", "relative_intensity": 2, "raman_active": false, "kinetic_energy": "H 95%", "motion": "turns OH groups"}, {"frequency_cm-1": 1043, "symmetry": "Au (∥ b)", "relative_intensity": 2, "raman_active": false, "kinetic_energy": "H 94%", "motion": "turns OH groups"}, {"frequency_cm-1": 1047, "symmetry": "Bg", "relative_intensity": null, "raman_active": true, "kinetic_energy": "H 93%", "motion": "turns OH groups"}, {"frequency_cm-1": 1057, "symmetry": "Bu (⊥ b)", "relative_intensity": 3, "raman_active": false, "kinetic_energy": "H 97%", "motion": "turns H₂O groups"}, {"frequency_cm-1": 1078, "symmetry": "Au (∥ b)", "relative_intensity": 6, "raman_active": false, "kinetic_energy": "H 96%"}, {"frequency_cm-1": 1078, "symmetry": "Ag", "relative_intensity": null, "raman_active": true, "kinetic_energy": "H 97%", "motion": "turns H₂O groups"}, {"frequency_cm-1": 1099, "symmetry": "Bg", "relative_intensity": null, "raman_active": true, "kinetic_energy": "H 95%", "motion": "turns H₂O groups"}, {"frequency_cm-1": 1102, "symmetry": "Ag", "relative_intensity": null, "raman_active": true, "kinetic_energy": "H 95%", "motion": "turns OH groups"}, {"frequency_cm-1": 1107, "symmetry": "Bu (⊥ b)", "relative_intensity": 3, "raman_active": false, "kinetic_energy": "H 94%", "motion": "turns OH groups"}, {"frequency_cm-1": 1160, "symmetry": "Au (∥ b)", "relative_intensity": 0, "raman_active": false, "kinetic_energy": "H 95%", "motion": "turns OH groups"}, {"frequency_cm-1": 1166, "symmetry": "Bg", "relative_intensity": null, "raman_active": true, "kinetic_energy": "H 96%", "motion": "turns OH groups"}, {"frequency_cm-1": 1198, "symmetry": "Bu (⊥ b)", "relative_intensity": 0, "raman_active": false, "kinetic_energy": "H 96%", "motion": "turns OH groups"}, {"frequency_cm-1": 1198, "symmetry": "Au (∥ b)", "relative_intensity": 0, "raman_active": false, "kinetic_energy": "H 98%", "motion": "turns H₂O groups"}, {"frequency_cm-1": 1202, "symmetry": "Ag", "relative_intensity": null, "raman_active": true, "kinetic_energy": "H 96%", "motion": "turns OH groups"}, {"frequency_cm-1": 1219, "symmetry": "Bg", "relative_intensity": null, "raman_active": true, "kinetic_energy": "H 98%", "motion": "turns H₂O groups"}, {"frequency_cm-1": 1603, "symmetry": "Ag", "relative_intensity": null, "raman_active": true, "kinetic_energy": "H 95%", "motion": "bends H₂O groups"}, {"frequency_cm-1": 1606, "symmetry": "Bu (⊥ b)", "relative_intensity": 1, "raman_active": false, "kinetic_energy": "H 95%", "motion": "bends H₂O groups"}, {"frequency_cm-1": 1612, "symmetry": "Bg", "relative_intensity": null, "raman_active": true, "kinetic_energy": "H 94%", "motion": "bends H₂O groups"}, {"frequency_cm-1": 1616, "symmetry": "Au (∥ b)", "relative_intensity": 0, "raman_active": false, "kinetic_energy": "H 94%", "motion": "bends H₂O groups"}, {"frequency_cm-1": 2945, "symmetry": "Bg", "relative_intensity": null, "raman_active": true, "kinetic_energy": "H 92%", "motion": "stretches O–H"}, {"frequency_cm-1": 2952, "symmetry": "Ag", "relative_intensity": null, "raman_active": true, "kinetic_energy": "H 93%", "motion": "stretches O–H"}, {"frequency_cm-1": 2953, "symmetry": "Au (∥ b)", "relative_intensity": 0, "raman_active": false, "kinetic_energy": "H 92%", "motion": "stretches O–H"}, {"frequency_cm-1": 2959, "symmetry": "Bu (⊥ b)", "relative_intensity": 100, "raman_active": false, "kinetic_energy": "H 93%", "motion": "stretches O–H"}, {"frequency_cm-1": 2985, "symmetry": "Ag", "relative_intensity": null, "raman_active": true, "kinetic_energy": "H 94%", "motion": "stretches O–H"}, {"frequency_cm-1": 2993, "symmetry": "Bu (⊥ b)", "relative_intensity": 69, "raman_active": false, "kinetic_energy": "H 94%", "motion": "stretches O–H"}, {"frequency_cm-1": 3025, "symmetry": "Bg", "relative_intensity": null, "raman_active": true, "kinetic_energy": "H 95%", "motion": "stretches O–H"}, {"frequency_cm-1": 3039, "symmetry": "Au (∥ b)", "relative_intensity": 2, "raman_active": false, "kinetic_energy": "H 95%", "motion": "stretches O–H"}, {"frequency_cm-1": 3368, "symmetry": "Ag", "relative_intensity": null, "raman_active": true, "kinetic_energy": "H 94%", "motion": "stretches O–H"}, {"frequency_cm-1": 3377, "symmetry": "Bu (⊥ b)", "relative_intensity": 2, "raman_active": false, "kinetic_energy": "H 94%", "motion": "stretches O–H"}, {"frequency_cm-1": 3379, "symmetry": "Au (∥ b)", "relative_intensity": 34, "raman_active": false, "kinetic_energy": "H 94%", "motion": "stretches O–H"}, {"frequency_cm-1": 3397, "symmetry": "Bg", "relative_intensity": null, "raman_active": true, "kinetic_energy": "H 94%", "motion": "stretches O–H"}, {"frequency_cm-1": 3453, "symmetry": "Ag", "relative_intensity": null, "raman_active": true, "kinetic_energy": "H 94%", "motion": "stretches O–H"}, {"frequency_cm-1": 3459, "symmetry": "Bu (⊥ b)", "relative_intensity": 10, "raman_active": false, "kinetic_energy": "H 94%", "motion": "stretches O–H"}, {"frequency_cm-1": 3462, "symmetry": "Au (∥ b)", "relative_intensity": 42, "raman_active": false, "kinetic_energy": "H 94%", "motion": "stretches O–H"}, {"frequency_cm-1": 3500, "symmetry": "Bg", "relative_intensity": null, "raman_active": true, "kinetic_energy": "H 94%", "motion": "stretches O–H"}, {"frequency_cm-1": 3517, "symmetry": "Ag", "relative_intensity": null, "raman_active": true, "kinetic_energy": "H 94%", "motion": "stretches O–H"}, {"frequency_cm-1": 3522, "symmetry": "Au (∥ b)", "relative_intensity": 6, "raman_active": false, "kinetic_energy": "H 94%", "motion": "stretches O–H"}, {"frequency_cm-1": 3523, "symmetry": "Bu (⊥ b)", "relative_intensity": 15, "raman_active": false, "kinetic_energy": "H 94%", "motion": "stretches O–H"}, {"frequency_cm-1": 3543, "symmetry": "Bg", "relative_intensity": null, "raman_active": true, "kinetic_energy": "H 94%", "motion": "stretches O–H"}]}, "ground_state": {"method": "r²SCAN+rVV10", "program": "dft", "energy_above_hull_meV_per_atom": 0, "magnetic_order": "none"}, "notes_on_the_results": {"notes": ["The Born charges, as means over directions and each element's atoms, are 1.02 for Li, 3.70 for Sn, −1.48 for O and 0.61 for H. A line's dipole needn't follow from the mean Born charges, since their principal values run from −1.91 to −1.14 for O and from 0.22 to 1.59 for H."]}, "run_times": {"this_property": ["r²SCAN+rVV10 finite-difference Γ-point phonons with their ground state (42 atoms, 32 k-points): 6.0 min on 16 vCPUs (AMD EPYC).", "r²SCAN DFPT permittivity and Born charges with their ground state (42 atoms, 32 k-points, further k-points of its own for the field's response): 17 s on 16 vCPUs (AMD EPYC).", "Together these used 1.7 vCPU-hours."]}}